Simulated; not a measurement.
{"formula": "CsBe4(BO3)3", "space_group": "Pnma", "property": "relaxed structure and formation energy", "method": {"name": "r²SCAN", "program": "dft", "known_error": "On oxides and halides in our tests, it missed measured formation enthalpies by 0.07 eV per atom and volumes by 1% on average. Its competing phases and elements may have used any of our builds. Put on one zero, their energies agreed within 0.13 meV per atom in nine of ten, but about one magnetic run in fifty ended in another state."}, "notes": ["A learned potential took the relaxation's first steps, and DFT finished it. No distortion of lower symmetry was looked for, except any that an order of spins or orbitals brings, so the crystal may be unstable against one.", "The hull is built from a list of measured and predicted phases of these elements, in the same method. Most of those were relaxed by a learned potential and then loosely by DFT, which in a few left the potential's cell as it was.", "A label such as Be1 counts that element's sites, in the structure's order.", "The formation energy is relative to bcc Cs, hcp Be, α-rhombohedral B and O₂ molecules.", "Our list of phases has no other structure of this formula, so none was compared.", "The gap in r²SCAN is typically 20 to 30% too narrow, by our tests."], "values": {"formation_energy_eV_per_atom": -2.778, "energy_above_hull_meV_per_atom": 0, "cohesive_energy_eV_per_atom": 6.31, "band_gap_eV": 6.07, "gap_is_direct": false, "least_direct_gap_eV": 6.09, "density_g_per_cm3": 3.17, "volume_Å3_per_atom": 10.65, "magnetic_order": "none", "dimensions_of_bonding": 3, "is_polar": false, "nearest_neighbours_Å": {"B–O": 1.34, "Be–O": 1.58, "Cs–O": 3.09}, "neighbours": {"Cs": "14 O at 3.09 to 3.67 Å and 2 Be at 3.65 Å [3 more O at 4.11 to 4.20 Å]", "Be1 and Be2": "4 O at 1.58 to 1.67 Å [BeO₄ tetrahedron, angles 96 to 116°]", "B1 and B2": "3 O at 1.34 to 1.40 Å", "O1 and O2": "1 B at 1.37 Å, 2 Be at 1.62 to 1.67 Å and 2 Cs at 3.34 to 3.57 Å", "O3 and O5": "1 B at 1.39 to 1.40 Å, 2 Be at 1.60 to 1.64 Å and 1 Cs at 3.33 to 3.67 Å", "O4": "1 B at 1.34 Å, 1 Be at 1.58 Å and 2 Cs at 3.09 and 3.10 Å"}, "shortest_distances_of_other_pairs_Å": {"Be–Be": 2.2, "Cs–B": 3.25}, "lowest_mixture_of_other_formulas": [{"formula": "CsB3O5", "space_group": "P2_12_12_1", "share_of_atoms": 0.529, "formation_energy_eV_per_atom": -2.592, "structure_is_from": "the Materials Project"}, {"formula": "BeO", "space_group": "P6_3mc", "share_of_atoms": 0.471, "formation_energy_eV_per_atom": -2.978, "structure_is_from": "the Materials Project"}], "energy_above_that_mixture_meV_per_atom": -5}, "measured": ["Measured: density 3.176 g/cm³ (calculated from X-ray cell, X-ray diffraction)."], "structure": {"cell": {"a": 8.386, "b": 13.371, "c": 6.46}, "sites": [["Cs", "4c", 0.0842, 0.25, 0.1584], ["Be", "8d", 0.0628, 0.5586, 0.4122], ["Be", "8d", 0.2257, 0.1423, 0.6434], ["B", "4c", 0.4533, 0.25, 0.8143], ["B", "8d", 0.173, 0.5312, 0.809], ["O", "4c", 0.3042, 0.25, 0.7268], ["O", "8d", 0.0289, 0.1619, 0.6418], ["O", "8d", 0.0526, 0.5336, 0.6606], ["O", "8d", 0.203, 0.6114, 0.927], ["O", "8d", 0.2402, 0.5578, 0.322]], "relaxed_in": "r²SCAN", "before_relaxation": {"source": "a calculated one from the Materials Project", "space_group": "Pnma", "cell": {"a": 8.457, "b": 13.471, "c": 6.529}, "sites": [["Cs", "4c", 0.083, 0.25, 0.1596], ["Be", "8d", 0.0623, 0.5584, 0.4118], ["Be", "8d", 0.2258, 0.1421, 0.6427], ["B", "4c", 0.4533, 0.25, 0.8143], ["B", "8d", 0.174, 0.5313, 0.808], ["O", "4c", 0.3043, 0.25, 0.7266], ["O", "8d", 0.0289, 0.162, 0.6416], ["O", "8d", 0.0542, 0.5336, 0.6593], ["O", "8d", 0.2023, 0.6111, 0.9271], ["O", "8d", 0.2388, 0.5574, 0.3198]]}}, "notes_on_the_results": {"notes": ["Through its 4 O, Be1 shares an edge with 1 Be, and corners with 2 Be (Be–O–Be 110 to 114°) and 4 B. Through its 4 O, Be2 shares corners with 3 Be (Be–O–Be 110 to 119°) and 4 B. Through its 3 O, B1 shares corners with 6 Be. Through its 3 O, B2 shares corners with 5 Be. That count leaves out Cs.", "The relaxed crystal is itself among the listed phases, one from the Materials Project, and the Materials Project or the COD lists a sample in its space group.", "No moments survive from a start with parallel spins.", "The band gap is indirect, from a point near k = (0.33, 0, 0) to Γ. At their nearest, the two edges' k-points lie 0.25 Å⁻¹ apart. The least direct gap lies at Γ. Here k is in the reciprocal axes of the conventional cell."]}, "run_times": {"relaxation_and_ground_state": ["The learned potential PET-MAD, first guess at the structure, which DFT may not use (68 atoms): 19 s on 4 vCPUs (AMD EPYC).", "r²SCAN single point, 2 runs (68 atoms): 14 s (48 k-points) and 18 s (18 k-points, spin-polarised) on 16 vCPUs (AMD EPYC).", "r²SCAN relaxation (68 atoms, 18 k-points, 5 steps): 16 s on 16 vCPUs (AMD EPYC).", "r²SCAN single point with band energies, 2 runs (68 atoms, 18 k-points): 15 s (bands at 19 k-points) and 49 s (bands at 81 k-points) on 16 vCPUs (AMD EPYC).", "Together these used 31 vCPU-minutes."]}}